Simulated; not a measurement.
{"formula": "SrPd4O8", "space_group": "R-3m", "property": "refractive index and optical absorption", "method": {"name": "r²SCAN by independent particles, moved to HSE06's gap, without excitons, local fields, phonons or spin–orbit coupling", "program": "dft", "known_error": "We have no test on magnets, and in our tests on 54 other crystals with direct gaps over 1.2 eV, it missed the refractive index measured below the gap by 3% on average."}, "notes": ["The onsets share the error of HSE06's gap. In our one test on a magnet of a 4d or 5d metal HSE06's gap was about 2 eV wider than the measured one, and in 44 magnetic insulators of 3d metals it missed by 0.7 eV on average.", "The remaining notes are on the crystal's structure and ground state.", "r²SCAN can choose the wrong magnetic order, or give one to a crystal that really has none."], "caution": "Some of these results are doubtful; see the notes after them.", "values": {"refractive_index_at_long_wavelengths": 2.45, "electronic_permittivity": 6.02, "refractive_index_at_589_nm": 2.69, "refractive_index_at_589_nm_by_polarisation": {"across c": 2.88, "along c": 2.24}, "birefringence_at_long_wavelengths": 0.504, "birefringence_at_589_nm": 0.652, "abbe_number": null, "onset_of_direct_absorption_at_1_per_μm_eV": 1.6, "onset_above_band_gap_eV": 0.08, "onset_of_direct_absorption_at_10_per_μm_eV": 2.67, "direct_absorption_at_589_nm_per_μm": 0.82, "efficiency_of_an_ideal_solar_cell_0.5_μm_thick_by_direct_absorption_percent": 25.9}, "structure": {"cell": {"a": 6.192, "c": 17.914}, "sites": [["Sr", "3a", 0, 0, 0], ["Pd", "3b", 0, 0, 0.5], ["Pd", "9d", 0.5, 0, 0.5], ["O", "6c", 0, 0, 0.2213], ["O", "18h", 0.1535, 0.8465, 0.108]], "relaxed_in": "r²SCAN", "starting_structure": "a calculated one from the Alexandria database"}, "ground_state": {"method": "r²SCAN", "program": "dft", "energy_above_hull_meV_per_atom": 70, "magnetic_order": "antiferromagnetic"}, "notes_on_the_results": {"notes": ["Every transition is moved up by 1.24 eV, which makes the least direct gap 1.52 eV, as in HSE06. That is also its band gap.", "The transition across r²SCAN's least direct gap is forbidden or nearly so: its Kane energy 2|p|²/m is under 0.01 eV. No transition at that point up to 3.0 eV higher has a mean Kane energy of 1 eV.", "Some polarisation reaches 1 per μm at 1.55 eV, and at 1.73 eV all of them do, a spread of 0.17 eV. By axis, it is first reached at 1.58 eV across c and 1.73 eV along c.", "Up to 9 eV, the mean ε₂, smoothed by 0.1 eV, has peaks of 0.86 at 1.8 eV, 4.9 at 3.5 eV and 10 at 5.2 eV.", "Light of 589 nm lies above the direct gap, so the index there is the real part of a complex one, which we haven't tested and which can change fast with the wavelength. The mean index rises by 0.2106 from 656 to 486 nm, for an Abbe number of 8.0, which doesn't count, since the crystal absorbs at or near those wavelengths.", "Sunlight (AM1.5G) offers 28.3 mA/cm² above the band gap of 1.52 eV, of which a film 500 nm thick on a mirror, with no reflection at its front, absorbs 23.1. With only the radiative loss of a perfect absorber with that gap, a film's efficiency would be 25.9%. That is as uncertain as the absorption near the edge.", "The shift exceeds the gap that it corrects, so the strength of the absorption near the edge is uncertain. Where that absorption is strong, the index is uncertain too, even at long wavelengths. In a magnet one shift for all transitions is crude, and those within an ion's own shell, which colour many such crystals, are missing.", "The order of its spins splits polarisations that the given structure makes alike, so the spread of the onsets is unsure, and the birefringence may owe something to that order.", "HSE06 can hold up moments and open a false gap in a compound of a 4d or 5d metal that is really a metal, as many ruthenates and molybdates are.", "The remaining notes are on the crystal's structure and ground state.", "Without a U, the gap in r²SCAN of a compound with moments on an open d shell can be several times too narrow."]}, "run_times": {"this_property": ["HSE06 single point with band energies (26 atoms, 24 k-points, bands at 6 k-points, spin-polarised): 1.9 min on 16 vCPUs (AMD EPYC).", "r²SCAN single point with independent-particle optics (26 atoms, 108 k-points, 263 bands, k·p interpolation between the k-points, spin-polarised): 2.2 min on 16 vCPUs (AMD EPYC).", "r²SCAN single point with independent-particle optics (26 atoms, 108 k-points, 1 k-point for the optics, 81 empty bands, spin-polarised): 43 s on 16 vCPUs (AMD EPYC).", "Together these used 77 vCPU-minutes."]}}